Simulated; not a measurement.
{"formula": "AuZn4Ga", "space_group": "Imma", "property": "optical response and colour of a metal", "method": {"name": "r²SCAN", "program": "dft", "known_error": "In our tests on 21 metals, its reflectance near 633 nm missed the measured one by 4 percentage points in the median, but by 19 to 28 in copper, TiN and AuAl₂, and in an earlier test by 38 in VN."}, "notes": ["The spectrum is that of independent particles, without local fields or spin–orbit coupling. The free electrons' damping isn't calculated, but taken as 0.1 eV. The transitions between bands are smeared by 0.1 eV, and their lifetimes, which would smooth peaks and dips, are left out.", "A reflectance is a flat surface's at normal incidence, and the colour is that of its mirror reflection in daylight. They and ε are means over polarisations. The film is free-standing and has that mean ε, and the sunlight is AM1.5G. The sphere is far smaller than the wavelength, and a value for a range is a mean over photon energy.", "The lowest plasmon is taken as the first energy at which ε₁ rises through zero with an ε₂ under 2, or under 5 if that zero is sharp. The strongest peak of energy loss can lie far higher. Over 8 eV ε₁ often grazes zero, so the plasmon can be many eV wide, and another zero could have counted. Its energy hasn't been tested against measurement."], "structure": {"cell": {"a": 4.829, "b": 15.647, "c": 4.907}, "sites": [["Au", "4e", 0, 0.25, 0.474], ["Zn", "8h", 0, 0.0821, 0.4861], ["Zn", "8h", 0, 0.1659, 0.9724], ["Ga", "4a", 0, 0, 0]], "relaxed_in": "r²SCAN", "starting_structure": "a calculated one from the Alexandria database"}, "values": {"unscreened_plasma_energy_of_free_electrons_eV": 7.29, "least_unscreened_plasma_energy_over_polarisations_eV": 5.55, "polarisation_of_plasmon_and_onset": "along a", "lowest_plasmon_eV": 12.09, "interband_onset_eV": null, "reflectance_percent": {"450 nm": 77, "550 nm": 76, "633 nm": 75, "650 nm": 75}, "permittivity_at_633_nm": {"ε1": -16, "ε2": 33}, "interband_ε2": {"0.5 eV": 133, "0.75 eV": 80, "1 eV": 61, "1.25 eV": 33, "1.5 eV": 25, "2 eV": 32, "3 eV": 15, "5 eV": 2.8}, "plasmonic_quality_−ε1/ε2_at_633_nm": 0.49, "colour_CIELAB": {"L*": 90, "a*": 0, "b*": -1, "C*": 1}, "sunlight_absorbed_by_an_opaque_piece_percent": 21, "daylight_through_a_10_nm_film_percent": 12, "width_of_hyperbolic_range_eV": 0.0, "absorption_of_a_small_sphere_in_water_um2_per_um3": {"400 to 700 nm": 6.4, "700 to 1350 nm": 2.4}, "mean_interband_ε2_from_800_to_2500_nm": 60}, "ground_state": {"method": "r²SCAN", "program": "dft", "energy_above_hull_meV_per_atom": 54, "magnetic_order": "none"}, "notes_on_the_results": {"notes": ["The free electrons' plasma energy is 7.29 eV (8.3 along a, 5.6 along b and 7.7 along c). The plasmon is given for light polarised along a, where the crystal conducts best. With the transitions between bands, the lowest plasmon lies at 12.09 eV, where that polarisation's ε₁ rises through zero and ε₂, with the free electrons' part, is 1.0.", "Up to 8 eV, the mean ε₂ of the transitions between bands has a local peak of 32 at 2.0 eV. For light polarised along a, the ε₂ of the transitions between bands is already over 1 at 0.3 eV, the lowest energy that is looked at, so no onset is given. A clear window, in which it stays under 1 just above the plasmon, is looked for only where the plasmon lies under 5 eV.", "At 633 nm, by axis, ε is −29 + 25i along a, 10 + 49i along b and −29 + 25i along c. Depending on the polarisation, it reflects 80% along a, 64% along b and 80% along c, a contrast of 16 points.", "The absorption of a small sphere of it in water has no strong, clear peak between 0.5 and 5 eV, but rises to 121 μm² per μm³ by 5 eV. The sphere's plasmon needs ε₁ near −3.5 and a small ε₂.", "From 1.37 eV to 2.11 eV, ε₁ is negative for one polarisation and positive for another. But to count as hyperbolic it has to be larger in size than ε₂ in both, and no such range is 0.05 eV wide. Within that stretch it comes nearest at 1.60 eV, where ε is −42 + 26i along a, 18 + 24i along b and −39 + 27i along c."]}, "run_times": {"this_property": ["r²SCAN single point with independent-particle optics (12 atoms, 336 k-points, 84-point k-mesh for the optics, 138 bands, k·p interpolation between the k-points): 94 s on 4 vCPUs (AMD EPYC)."]}}